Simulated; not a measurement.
{"formula": "LiI", "space_group": "Fm-3m", "property": "the optical frequencies, with the atoms that move in each", "method": {"name": "lattice dynamics at Γ, starting from the crystal as relaxed in HSE06+D3", "program": "our DFT code", "run_in": "HSE06+D3", "as_run": ["Our DFT code calculated the vibrations at Γ by perturbation theory in HSE06+D3, for the relaxed crystal."], "in_general": "The harmonic frequencies at the zone centre of the primitive cell are calculated in the ground state's own method and magnetic order, for a metal or an insulator. They leave out the longitudinal shift, anharmonicity and the rest of the zone, so they can't show that a crystal is stable. Against 15 or more crystals' measurements, r²SCAN's and HSE06's highest frequency was typically 2 or 3% off, more if soft. Our DFT code gives the force constants, or VASP the forces on displaced atoms, from which our own scripts take them. The scripts impose the crystal's symmetry and the acoustic sum rule, and find the modes."}, "notes": ["Our DFT code calculated the vibrations at Γ by perturbation theory in HSE06+D3, for the relaxed crystal."], "values": {"lowest_optical_vibration_at_Γ_in_cm⁻¹": 174, "highest_vibration_at_Γ_without_the_longitudinal_shift_in_cm⁻¹": 174}, "structure": {"cell": {"a": 5.813}, "sites": [["Li", "4a", 0, 0, 0], ["I", "4b", 0.5, 0.5, 0.5]], "relaxed_in": "HSE06+D3", "starting_structure": "a measured one from the Crystallography Open Database"}, "notes_on_the_results": {"notes": ["Optical vibrations at Γ in cm⁻¹: 174 (×3). Its kinetic energy is 95% Li. In a polar crystal these are the transverse frequencies.", "Each element's frequency in cm⁻¹, if one of its atoms moved in every primitive cell, all in step, with the other atoms held, as a root mean square over sites and directions: Li 170 and I 40. The root mean square of all the frequencies at Γ, with the three acoustic ones as zero, is 123 cm⁻¹."]}, "run_times": {"this_calculation": ["Our DFT code, HSE06+D3 DFPT Γ-point phonons with their ground state (2 atoms, 6×6×6 k-mesh): 15 s on 16 vCPUs (Intel Xeon)."]}}